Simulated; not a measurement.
{"formula": "CsK2OI", "space_group": "P4/mmm", "property": "effective masses", "method": {"name": "r²SCAN+rVV10 without spin–orbit coupling or phonons, as the bare bands' conductivity masses, averaged over each edge's carriers at 300 K", "program": "The DFT code and BoltzTraP2 26.3.1"}, "notes": ["A carrier's mass is the harmonic mean over directions.", "The distance to the next band is the least at one k-point, among the states within 0.1 eV of the edge."], "caution": "Some of these results are doubtful; see the notes after them.", "values": {"electron_mass_mₑ": 0.38, "electron_masses_by_direction_mₑ": {"in the ab plane": 0.45, "along c": 0.29}, "electron_density_of_states_mass_mₑ": 0.38, "effective_density_of_conduction_states_at_300_K_per_cm3": 5.8e+18, "conduction_bottom_at": "Γ", "distance_to_the_next_conduction_band_eV": 0.33, "hole_mass_mₑ": 1.1, "hole_masses_by_direction_mₑ": {"in the ab plane": 22, "along c": 0.36}, "hole_density_of_states_mass_mₑ": 3.9, "effective_density_of_valence_states_at_300_K_per_cm3": 1.9e+20, "valence_top_at": "Γ", "distance_to_the_next_valence_band_eV": 0.45}, "structure": {"cell": {"a": 5.35, "c": 5.738}, "sites": [["Cs", "1a", 0, 0, 0], ["K", "2e", 0, 0.5, 0.5], ["O", "1b", 0, 0, 0.5], ["I", "1c", 0.5, 0.5, 0]], "relaxed_in": "r²SCAN+rVV10", "starting_structure": "a calculated one from the Alexandria database"}, "ground_state": {"method": "r²SCAN+rVV10", "program": "dft", "energy_above_hull_meV_per_atom": 55, "magnetic_order": "none"}, "notes_on_the_results": {"notes": ["The gap of these bands, 0.84 eV, is well under HSE06's with spin–orbit coupling, 1.67, so a light band's mass is probably too light.", "The remaining notes are on the crystal's structure and ground state.", "At its size, the gap in r²SCAN+rVV10 is typically 20 to 40% too narrow, by our tests, and can be under half the real one."], "on_the_method": {"known_error": "These bands' gap is far from HSE06's, which our tests don't cover, and a light band's mass can then be off by a factor of two or more."}}, "run_times": {"this_property": ["r²SCAN+rVV10 single point with band energies, 2 runs (5 atoms, 128 k-points): 6 s (bands at 45 k-points) and 9 s (bands at 112 k-points) on 4 vCPUs (Intel Xeon).", "r²SCAN+rVV10 single point with band energies, 4 runs (5 atoms, 128 k-points): from 3 s (bands at 253 k-points) to 10 s (bands at 320 k-points) on 16 vCPUs, summing to 26 s.", "BoltzTraP2, band interpolation and Boltzmann transport (5 atoms, 3 bands, 635 irreducible k-points): 15 s on 4 vCPUs (AMD EPYC).", "Together these used 8.9 vCPU-minutes."]}}